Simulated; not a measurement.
{"formula": "CsNa3TiO4", "space_group": "P-1", "property": "elastic stiffness", "method": {"name": "r²SCAN, from the stresses under strains of about 1% with the atoms relaxed, at 0 K", "program": "dft", "known_error": "In our tests of r²SCAN on semiconductors and insulators without moments, the bulk modulus was typically 6% from the measured one (167 crystals), and the shear modulus 4%, mostly too high (57)."}, "notes": ["The constants are the independent ones, in Voigt's notation, with x along a and y in the plane of a and b.", "The first three moduli are a polycrystal's, as Hill's means of Reuss's and Voigt's bounds, and they give the sound speeds and the Debye temperature. The hydrostatic bulk modulus is a single crystal's, in the limit of zero pressure. The minimum conductivity is Cahill's estimate of what vibrations alone would carry in the same solid fully disordered, at high temperature, and isn't the crystal's.", "An elastically stable crystal can still have unstable vibrations.", "The remaining notes are on the crystal's structure and ground state.", "In a wide-gap oxide of Ti, V, Nb, Ta, Mo or W, the gap in r²SCAN is typically 0 to 15% below the measured edge of absorption, by our tests."], "values": {"bulk_modulus_GPa": 47.8, "shear_modulus_GPa": 22.4, "young_modulus_GPa": 58.1, "poisson_ratio": 0.3, "elastically_stable": true, "elastic_constants_GPa": {"C11": 73.1, "C12": 33.3, "C13": 34.0, "C22": 78.2, "C23": 34.9, "C33": 85.5, "C44": 21.4, "C55": 21.8, "C66": 26.1, "C14": 3.8, "C15": 7.5, "C16": 4.0, "C24": 5.8, "C25": 1.2, "C26": 3.6, "C34": 5.4, "C35": 1.0, "C36": 1.7, "C45": 0.5, "C46": -1.8, "C56": -2.0}, "density_g_per_cm3": 3.5, "hydrostatic_bulk_modulus_GPa": 46.5, "bulk_modulus_bounds_GPa": [46.5, 49.0], "shear_modulus_bounds_GPa": [22.0, 22.8], "universal_anisotropy_index": 0.25, "bulk_over_shear_modulus": 2.13, "young_moduli_along_x_y_z_GPa": [51.1, 56.9, 63.3], "linear_compressibilities_along_x_y_z_per_TPa": [8.56, 7.14, 5.81], "longitudinal_sound_speed_km_per_s": 4.71, "transverse_sound_speed_km_per_s": 2.53, "mean_sound_speed_km_per_s": 2.82, "debye_temperature_K": 330, "minimum_lattice_thermal_conductivity_W_per_m_K": 0.84}, "structure": {"cell": {"a": 6.505, "b": 8.524, "c": 11.312, "alpha": 82.15, "beta": 75.88, "gamma": 79.44}, "sites": [["Cs", "2i", 0.0285, 0.3812, 0.3759], ["Cs", "2i", 0.0475, 0.1384, 0.1261], ["Na", "2i", 0.1845, 0.4441, 0.8971], ["Na", "2i", 0.2044, 0.1664, 0.646], ["Na", "2i", 0.1997, 0.9433, 0.3958], ["Na", "2i", 0.4294, 0.0425, 0.8749], ["Na", "2i", 0.4613, 0.5702, 0.3746], ["Na", "2i", 0.4953, 0.334, 0.1081], ["Ti", "2i", 0.1667, 0.7153, 0.145], ["Ti", "2i", 0.4204, 0.7881, 0.6371], ["O", "2i", 0.1133, 0.2007, 0.8543], ["O", "2i", 0.1816, 0.7145, 0.3045], ["O", "2i", 0.181, 0.9185, 0.6024], ["O", "2i", 0.2012, 0.518, 0.0875], ["O", "2i", 0.3315, 0.6225, 0.7476], ["O", "2i", 0.3516, 0.8377, 0.0404], ["O", "2i", 0.4133, 0.3109, 0.4955], ["O", "2i", 0.4284, 0.1141, 0.2854]], "relaxed_in": "r²SCAN", "starting_structure": "a calculated one from the Materials Project"}, "ground_state": {"method": "r²SCAN", "program": "dft", "energy_above_hull_meV_per_atom": 0, "magnetic_order": "none"}, "run_times": {"this_property": ["r²SCAN relaxation in a fixed cell for the elastic constants, 13 runs (36 atoms, 36 k-points): from 23 s to 56 s (both of those: 4 steps) on 16 vCPUs, summing to 9.3 min."]}}